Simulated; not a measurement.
{"formula": "YNiP2", "space_group": "P4/nmm", "property": "plasma frequency and Fermi velocity", "method": {"name": "r²SCAN", "program": "The DFT code and BoltzTraP2 26.3.1", "known_error": "In our tests on 28 metals, its plasma frequencies missed the measured ones by 13% in the median and were mostly too high, most of all in the magnets Fe and FeSn, at 1.7 and 2.6 times the measured."}, "notes": ["BoltzTraP2 interpolated the bands from 6500 irreducible k-points. The sums over the Fermi surface are at 300 K, without spin–orbit coupling. The plasma frequency is Drude's, unscreened. All electrons are taken to have one mean free path λ, which isn't calculated. Correlations that make electrons heavier are left out."], "caution": "The crystal's structure or ground state is in some doubt; see the notes after the results.", "values": {"plasma_frequency_eV": 3.93, "rms_fermi_velocity_1e5_m_per_s": 3.51, "resistivity_times_mean_free_path_1e-16_ohm_m2": 13.7, "lowest_plasma_frequency_eV": 2.34, "highest_plasma_frequency_eV": 4.52, "resistivity_times_mean_free_path_along_best_axis_1e-16_ohm_m2": 10.3, "resistivity_times_mean_free_path_along_worst_axis_1e-16_ohm_m2": 39.0}, "structure": {"origin_choice": 2, "cell": {"a": 3.729, "c": 9.454}, "sites": [["Y", "2c", 0.25, 0.25, 0.2671], ["Ni", "2a", 0.75, 0.25, 0], ["P", "2b", 0.75, 0.25, 0.5], ["P", "2c", 0.25, 0.25, 0.868]], "relaxed_in": "r²SCAN", "starting_structure": "a calculated one from the Alexandria database"}, "ground_state": {"method": "r²SCAN", "program": "dft", "energy_above_hull_meV_per_atom": 111, "magnetic_order": "none"}, "notes_on_the_results": {"notes": ["The plasma frequency is 4.52 eV in the ab plane and 2.34 along c, with a root mean square of 3.93. On their own k-mesh, these sums have 0.79 states per eV and atom at the Fermi level.", "The resistivity times λ is 10.3 × 10⁻¹⁶ Ω m² in the ab plane and 39.0 along c, with a harmonic mean of 13.7.", "The remaining notes are on the crystal's structure and ground state.", "Another structure of this formula, one from Alexandria in space group I-4m2, lies 77 meV per atom below the crystal."]}, "run_times": {"this_property": ["r²SCAN single point with band energies, 2 runs (8 atoms, 384 k-points): 15 s (bands at 72 k-points) and 17 s (bands at 164 k-points) on 4 vCPUs (Intel Xeon).", "r²SCAN single point with band energies, 13 runs (8 atoms, 384 k-points): from 4 s (bands at 320 k-points) to 30 s (bands at 1,625 k-points) on 16 vCPUs, summing to 3.3 min.", "BoltzTraP2, band interpolation and Boltzmann transport, 5 runs (8 atoms, 6 bands): from 3 s (72 irreducible k-points) to 40 s (2,457 irreducible k-points) on 4 vCPUs (AMD EPYC), summing to 58 s.", "BoltzTraP2, band interpolation and Boltzmann transport (8 atoms, 6 bands, 6,500 irreducible k-points): 3.0 min on 32 vCPUs (Intel Xeon).", "Together these used 2.6 vCPU-hours."]}}